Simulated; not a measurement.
{"formula": "ErWB4", "space_group": "Pbam", "property": "refractive index and optical absorption", "method": {"name": "r²SCAN by independent particles, moved to HSE06's gap, without excitons, local fields, phonons or spin–orbit coupling", "program": "our DFT code"}, "notes": ["If p, d or f levels of W form a band edge, spin–orbit coupling mixes them, which can brighten a weak or forbidden transition, though not one that parity forbids, and can shrink the spread between polarisations. The 4f electrons of Er are held in the core, so every transition from or to them is missing, and the real crystal can absorb light below these onsets.", "The onsets share the error of HSE06's gap. In our tests on six semiconductors with 4f electrons in the core, HSE06's gap was narrower than the measured one, mostly an edge of absorption, by 0.35 eV on average and by up to 0.6.", "Coordinates of k are in the reciprocal axes of the conventional cell.", "The remaining notes are on the crystal's structure and ground state.", "Er is calculated as trivalent, with its 4f electrons held in the core, so their moment and levels are left out. Its PAW file is pslibrary's, regenerated with an added f projector that was set by agreement with VASP.", "In an intermetallic compound, boride, carbide or silicide of a transition metal, the gap in r²SCAN can be too wide as well as too narrow.", "The ground state's values with spin–orbit coupling are our DFT code's without it, plus the changes that VASP finds in r²SCAN, since our DFT code can't add it with our PAW files that hold 4f electrons in the core."], "values": {"refractive_index_at_long_wavelengths": 5.34, "electronic_permittivity": 28.5, "refractive_index_at_589_nm": 3.83, "refractive_index_at_589_nm_by_polarisation": {"along a": 3.56, "along b": 4.15, "along c": 3.77}, "birefringence_at_long_wavelengths": 0.424, "birefringence_at_589_nm": 0.589, "abbe_number": null, "onset_of_direct_absorption_at_1_per_μm_eV": 0.61, "onset_above_band_gap_eV": 0.19, "onset_of_direct_absorption_at_10_per_μm_eV": 0.96, "direct_absorption_at_589_nm_per_μm": 56, "efficiency_of_an_ideal_solar_cell_0.5_μm_thick_by_direct_absorption_percent": 9.8}, "structure": {"cell": {"a": 5.998, "b": 11.586, "c": 3.599}, "sites": [["Er", "4g", 0.1277, 0.1492, 0], ["W", "4g", 0.1306, 0.4158, 0], ["B", "4h", 0.0233, 0.6938, 0.5], ["B", "4h", 0.1142, 0.5477, 0.5], ["B", "4h", 0.1331, 0.9682, 0.5], ["B", "4h", 0.2124, 0.8135, 0.5]], "relaxed_in": "r²SCAN", "starting_structure": "a calculated one from the Materials Project"}, "ground_state": {"method": "r²SCAN", "program": "our DFT code", "energy_above_hull_meV_per_atom": 0, "magnetic_order_without_4f_moments": "none"}, "notes_on_the_results": {"notes": ["Every transition is moved up by 0.12 eV, which makes the least direct gap 0.56 eV, as in HSE06. The band gap in HSE06 is 0.42 eV, and without phonons nothing is absorbed between the two.", "The transition across r²SCAN's least direct gap, at a point near k = (0.35, 0, 0), is weak: its Kane energy 2|p|²/m is 0.18 eV, as a mean over polarisations (0.55 along a, 0.00 along b and 0.00 along c). The first transition at that point whose mean Kane energy is 1 eV or more lies 0.75 eV higher.", "Some polarisation reaches 1 per μm at 0.58 eV, and at 0.82 eV all of them do, a spread of 0.24 eV. By axis, it is first reached at 0.58 eV along a, 0.61 eV along b and 0.82 eV along c.", "Up to 8 eV, the mean ε₂, smoothed, has a peak of 28 at 1.3 eV.", "Light of 589 nm lies above the direct gap, so the index there is the real part of a complex one, which we haven't tested and which can change fast with the wavelength. The mean index doesn't rise from 656 nm to 486, where it is 4.47 and 3.77, so it has no Abbe number.", "Sunlight (AM1.5G) offers 66.8 mA/cm² above the band gap of 0.42 eV, of which a film 500 nm thick on a mirror, with no reflection at its front, absorbs 62.1 by direct transitions. With only the radiative loss of a perfect absorber with that gap, a film's efficiency would be 9.8%."], "on_the_method": {"known_error": "We have no test with 4f electrons held in the core, and in our tests on 54 other crystals with direct gaps over 1.2 eV, it missed the refractive index measured below the gap by 3% on average."}}, "run_times": {"this_property": ["Our DFT code, HSE06 single point with band energies, 3 runs (24 atoms, 64 k-points): from 5.2 min (bands at 6 k-points) to 6.9 min (bands at 8 k-points) on 16 vCPUs (AMD EPYC), summing to 18 min.", "Our DFT code, r²SCAN single point with independent-particle optics, 2 runs (24 atoms, 150 k-points): 42 s (1 k-point for the optics, 68 empty bands) and 18 min (100 empty bands) on 4 vCPUs (AMD EPYC).", "Together these used 6.0 vCPU-hours."]}}